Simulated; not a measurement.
{"formula": "LuNi5Sn", "space_group": "Pnma", "property": "orbital make-up of the electronic states", "method": {"name": "r²SCAN, with Löwdin's projections of the states", "program": "our DFT code", "known_error": "In our tests on 61 crystals, our DFT code and VASP agreed within 0.05 eV on a centre and 1 point on a share nine times in ten, but another choice of orbitals often changes a share by 10 to 60% of itself, and typically moves a centre by 0.1 eV, or by 0.3 for an early metal's d and 0.7 for a metal's p."}, "notes": ["Our DFT code projects the states on free atoms' orbitals, made orthogonal by Löwdin's method, and our own script averages over energy, so counts and shares are approximate.", "A shell's centre is the mean energy of the middle 80% of its filled states, over all its element's atoms, and its marks are the means around their 10% and 90% points. Its count includes its share of the bonds, so a formally empty shell has one too.", "Energies are from the Fermi level, and states are counted down to −12 eV, or −17 for Lu 5d, Sn 5s and Sn 5p. A shell may have gaps between its marks, so its centre is a mean and needn't be a level. Weight in a distant band can pull a mark far out, and the centre too.", "Densities of states are of both spins, and are converged to about 5%, except beside narrow peaks and in dips. Those at the Fermi level are averaged over about 0.1 eV, so beside a steep edge they take in its tail.", "The rest of the states lies in shells that aren't named, such as most elements' outer s, or in no orbital, as between the atoms. Most metals' empty p shells aren't projected on, so their neighbours' counts and shares take in part of that weight.", "The d shell of Lu is wide enough to take in part of the neighbours' states, so its weight in the filled states and at the Fermi level can be too high.", "r²SCAN puts Lu's filled 4f levels too high, so their centre is too shallow.", "These states are calculated without spin–orbit coupling, which would split Lu 4f and Sn 5p."], "caution": "The crystal's structure or ground state is in some doubt; see the notes after the results.", "structure": {"cell": {"a": 7.927, "b": 4.774, "c": 10.126}, "sites": [["Lu", "4c", 0.2471, 0.25, 0.0619], ["Ni", "4c", 0.0463, 0.25, 0.5996], ["Ni", "4c", 0.3111, 0.25, 0.7415], ["Ni", "4c", 0.4157, 0.25, 0.5165], ["Ni", "8d", 0.0661, 0.5, 0.8097], ["Sn", "4c", 0.1399, 0.25, 0.3621]], "relaxed_in": "r²SCAN", "starting_structure": "a calculated one from the Materials Project"}, "values": {"filled_shells": {"Lu 5d": {"electrons_per_atom": 2.4, "centre_eV": -3.08, "lower_mark_eV": -6.8, "upper_mark_eV": -0.8}, "Lu 4f": {"electrons_per_atom": 14.0, "centre_eV": -4.69, "lower_mark_eV": -4.7, "upper_mark_eV": -4.6}, "Ni 3d": {"electrons_per_atom": 8.9, "centre_eV": -1.99, "lower_mark_eV": -3.7, "upper_mark_eV": -0.6}, "Sn 5s": {"electrons_per_atom": 1.4, "centre_eV": -8.63, "lower_mark_eV": -10.0, "upper_mark_eV": -3.7}, "Sn 5p": {"electrons_per_atom": 3.0, "centre_eV": -4.13, "lower_mark_eV": -6.4, "upper_mark_eV": -1.5}}, "states_at_the_fermi_level_per_eV_per_atom": 0.81, "mean_states_per_eV_per_atom_in_ranges_from_the_fermi_level": {"−1.5 to 0 eV": 1.74, "−0.3 to 0 eV": 0.86, "0 to 0.3 eV": 0.77, "0 to 1.5 eV": 0.52}, "shares_at_the_fermi_level_percent": {"Ni 3d": 78, "Sn 5p": 7, "Lu 5d": 5, "Sn 5s": 1, "the rest": 9}, "states_at_the_fermi_level_per_eV_per_atom_of_its_element": {"Lu 5d": 0.31, "Lu 4f": 0.003, "Ni 3d": 0.89, "Sn 5s": 0.049, "Sn 5p": 0.38}}, "ground_state": {"method": "r²SCAN", "program": "our DFT code", "energy_above_hull_meV_per_atom": 0, "magnetic_order": "ferromagnetic", "kind_of_order_is_decided_in_this_method": false}, "notes_on_the_results": {"notes": ["Within 1.5 eV of the Fermi level the density of states, per eV and atom and averaged over about 0.1 eV, is highest (2.33) at −1.20 eV. Within 1.5 eV of the Fermi level it is lowest (0.25) at +1.30 eV.", "The remaining notes are on the crystal's structure and ground state.", "The magnetic order is undecided, since the lowest states are too close to rank with confidence. DFT often gives a metal weak moments that the real one lacks, so this one's may not be real."]}, "run_times": {"this_property": ["Our DFT code, r²SCAN single point with density of states (28 atoms, 160 k-points, 882-point k-mesh for the density of states, spin-polarised): 8.6 min on 16 vCPUs (AMD EPYC)."]}}